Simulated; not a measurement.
{"formula": "ZrTa2Ru3", "space_group": "P4/mmm", "property": "magnetic moments under pressure", "method": {"name": "r²SCAN, from cells of slightly less and more volume with the shape and atoms relaxed, at 0 K", "program": "dft", "known_error": "In our tests of r²SCAN on three strongly magnetic metals, the net moment's fall with pressure was within 12% of the measured one in two of them, but three times too small in YFe₂, and in 29 crystals whose d ln m/d ln V was 1 or more, another meta-GGA found no magnetic order in half, and typically differed by a factor of two in the rest."}, "notes": ["The values leave out spin–orbit coupling."], "caution": "The crystal's structure or ground state is in some doubt; see the notes after the results.", "structure": {"cell": {"a": 3.115, "c": 10.144}, "sites": [["Zr", "1a", 0, 0, 0], ["Ta", "2g", 0, 0, 0.3368], ["Ru", "1d", 0.5, 0.5, 0.5], ["Ru", "2h", 0.5, 0.5, 0.1914]], "relaxed_in": "r²SCAN", "starting_structure": "a calculated one from the Alexandria database"}, "values": {"log_moment_slope_with_log_volume": -3.85, "hydrostatic_bulk_modulus_GPa": 206}, "ground_state": {"method": "r²SCAN", "program": "dft", "energy_above_hull_meV_per_atom": 46, "magnetic_order": "antiferromagnetic"}, "notes_on_the_results": {"notes": ["With 2% less and more volume (steps of 0.02 in ln V), and the shape and atoms relaxed, in the same magnetic order, the pressure changes by +4.31 and −3.92 GPa, which is a bulk modulus of 206 GPa. Each 1% of volume changes a by 0.26% and c by 0.48%.", "The integral of the spin density's size, which is 0.11 μB per atom, changes by +6.07% when squeezed and by −9.34% when stretched, so d ln m/d ln V is −3.85.", "The remaining notes are on the crystal's structure and ground state.", "Only some starts reach its moments, and DFT often gives such a metal moments that the real one lacks, so this one's may not be real."]}, "run_times": {"this_property": ["r²SCAN relaxation in a fixed cell, 7 runs (12 atoms, 484 k-points, spin-polarised): from 16 s (2 steps) to 99 s (4 steps) on 16 vCPUs, summing to 5.3 min."]}}